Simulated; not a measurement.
{"formula": "HfNb3Mn4", "space_group": "P4/mmm", "property": "electric field gradients and quadrupole couplings", "method": {"name": "r²SCAN", "program": "dft", "known_error": "In our tests on 74 crystals, 83 quadrupole couplings of various elements lay typically 10% from the measured ones, and within 25% four times in five, though small ones can be far off."}, "notes": ["Spin–orbit coupling is left out, which can move the gradients at and beside Hf. In our tests it moved some heavy elements' by next to nothing, and Bi's in Bi₂Se₃ by over half."], "caution": "Some of these results are doubtful; see the notes after them.", "values": {"sites": null}, "structure": {"cell": {"a": 4.34, "c": 6.148}, "sites": [["Hf", "1a", 0, 0, 0], ["Nb", "1b", 0, 0, 0.5], ["Nb", "1c", 0.5, 0.5, 0], ["Nb", "1d", 0.5, 0.5, 0.5], ["Mn", "4i", 0, 0.5, 0.2557]], "relaxed_in": "r²SCAN", "starting_structure": "a calculated one from the Alexandria database"}, "ground_state": {"method": "r²SCAN", "program": "dft", "energy_above_hull_meV_per_atom": 107, "magnetic_order": "none"}, "notes_on_the_results": {"notes": ["The gradients are for atoms at rest. Vzz is the tensor's principal value of largest size, in 10²¹ V/m², and η its asymmetry. C_Q is the size of eQVzz/h, for ⁹³Nb, which has spin 9/2 and Q = −320 mb (Stone, IAEA, INDC(NDS)-0833, 2021). A site's number counts its element's sites in the structure's order. None is given as a value, since a gradient at Nb didn't settle.", "At Nb1, Vzz = +0.89 along c and η = 0, so ⁹³Nb has C_Q = 6.86 MHz and its highest NQR line at 1.14 MHz. A coarser mesh of k-points changes it by 23%.", "At Nb2, Vzz = −0.81 along c and η = 0, so ⁹³Nb has C_Q = 6.28 MHz and its highest NQR line at 1.05 MHz. A coarser mesh of k-points changes it by 17%.", "The gradient at Nb3 didn't settle, since its Vzz of about −0.11 changes by 0.15 on a coarser mesh of k-points.", "By Löwdin's projections, Nb1's d orbitals hold 4.38 electrons, and dxy + dx²−y² − (dxz + dyz)/2 − dz² is 0.00, with z along the axis of Vzz; Nb2's d orbitals hold 4.37 electrons, and dxy + dx²−y² − (dxz + dyz)/2 − dz² is 0.00, with z along the axis of Vzz. These counts move charge from anions to cations, so they compare only between sites with like neighbours, and to about 0.03 electron. A positive imbalance makes Vzz more positive, but uneven p orbitals, which aren't counted, often outweigh it.", "Vzz at other sites: Hf +0.22, Mn −0.07. Vzz at Hf is unsure, since it changes much with the k-points.", "At another element's site that isn't called unsure, a coarser mesh of k-points may change the gradient by up to a quarter, or by 0.04 × 10²¹ V/m² where it is small."]}, "run_times": {"this_property": ["r²SCAN single point with electric field gradients (8 atoms, 3,388 k-points): 16 s on 16 vCPUs (AMD EPYC).", "r²SCAN single point with electric field gradients (8 atoms, 1,694 k-points): 32 s on 4 vCPUs (AMD EPYC).", "r²SCAN single point (8 atoms, 768 k-points): 23 s on 4 vCPUs (AMD EPYC).", "Together these used 7.9 vCPU-minutes."]}}